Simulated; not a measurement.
{"formula": "Sr7Nb6O21", "space_group": "R-3", "property": "lattice thermal conductivity", "of": {"temperature_K": 300}, "method": {"name": "harmonic phonons by finite displacements in r²SCAN", "program": "Our DFT code for the forces and phonopy 4.13 for the interpolation, with our own scripts for the force constants and sums", "known_error": "In our tests of r²SCAN, 11 of 136 crystals with a measured structure had an imaginary mode, and in 7 crystals whose lowest mode was at 20i to 73i cm⁻¹, VASP's lay within 9 cm⁻¹ of it."}, "notes": ["The electrons are smeared by 0.15 eV, which weakens any anomaly that comes from the Fermi surface.", "In a metal an imaginary mode can depend on the functional: in our test on a compound without moments, one of about 70i cm⁻¹ in r²SCAN was a real 75 in PBEsol.", "The k-points can move a metal's low modes far: in our tests a denser mesh raised one by half in one metal, and made a large imaginary one real in another.", "Wavevectors q are in the reciprocal axes of the conventional cell."], "structure": {"cell": {"a": 5.679, "c": 48.53}, "sites": [["Sr", "3a", 0, 0, 0], ["Sr", "6c", 0, 0, 0.1525], ["Sr", "6c", 0, 0, 0.2327], ["Sr", "6c", 0, 0, 0.3837], ["Nb", "6c", 0, 0, 0.0728], ["Nb", "6c", 0, 0, 0.3095], ["Nb", "6c", 0, 0, 0.457], ["O", "9e", 0.5, 0, 0], ["O", "18f", 0.0048, 0.4623, 0.2398], ["O", "18f", 0.001, 0.4388, 0.1404], ["O", "18f", 0.0054, 0.5243, 0.6196]], "relaxed_in": "r²SCAN", "starting_structure": "a measured one from the Crystallography Open Database"}, "values": {"conductivity_W_per_m_K": null}, "ground_state": {"method": "r²SCAN", "program": "our DFT code", "energy_above_hull_meV_per_atom": 0, "magnetic_order": "none"}, "notes_on_the_results": {"notes": ["No conductivity was calculated, since the Boltzmann equation needs every phonon to be real.", "There are imaginary modes at 3 of the 4 wavevectors that were calculated. The lowest calculated mode is 28i cm⁻¹ at q = (1/2, 0, 1/2). It has 74% of its kinetic energy on O and 23% on Sr. O moves furthest. So the crystal, as calculated, would distort at 0 K, unless zero-point motion prevents it. Heat can make such a structure stable, which harmonic phonons can't show.", "The remaining notes are on the crystal's structure and ground state.", "The ground state's Fermi level lies about 0.4 eV above a gap of about 3.0 eV, with 2 electrons between them for every 34 atoms."]}, "run_times": {"this_property": ["Our DFT code, r²SCAN single point, 269 runs: from 16 s (34 atoms, 128 k-points) to 12 min (68 atoms, 196 k-points) on 16 vCPUs, summing to 13 h.", "phonopy, phonon spectrum and thermal properties from given force constants (34 atoms): 5 s on 4 vCPUs (AMD EPYC).", "phonopy, phonon density of states from given force constants (34 atoms): 3 s on 4 vCPUs (AMD EPYC).", "Together these used 216 vCPU-hours."]}}